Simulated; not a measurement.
{"material": "TiN on BAs(001)", "family": "semiconductors under one contact", "design": {"semiconductor": "BAs", "face": "(001)", "contact": "TiN"}, "name": "TiN on BAs(001)", "semiconductor": "BAs", "semiconductor_face": "(001)", "contact": "TiN", "contact_structure": "rock salt", "contact_space_group": "Fm-3m", "spin": "none, so any magnetic order is left out", "terminating_element": null, "segregated_element": null, "method": "Periodic cells of alternating semiconductor and contact, each with two interfaces and its own orientation of the contact, which takes the strain. The learned potential PET-MAD chose each cell's endings and arrangement. Our DFT code then relaxed all but the semiconductor's middle in r²SCAN (PAW, 480 eV). A barrier joins r²SCAN's Fermi level to the bulk's HSE06 band edges through the electrostatic potential in that middle, with spin–orbit coupling in the valence edge. It and the interface energy are means of the cell's two interfaces. The interface energy is against the bulk semiconductor and the strained contact, whose strain energy is the learned potential's, at the chemical potentials given, which are in the middle of any range that is left free, and against the pure element for any added atoms. That with no reservoir has each cell at the potentials that favour it least, of those that the two crystals allow. A relaxation has settled once its forces are under 0.12 eV/Å and the next step promises under 0.03 eV, or once they are under 0.35 eV/Å and two steps have gained under 0.03 eV.", "check_against_measurements": {"summary": "The calculated electron barriers were compared with 84 published values, for cleanly laid metals and a few silicides on 16 semiconductors, and their difference between two semiconductors under one contact was 0.42 eV off (root mean square), or 0.38 eV without two partly finished cases. Diamond, SiC, GaN and ZnO were then set aside, as their barriers had been 0.6 to 1.2 eV off in separate checks of changing the contact, and on the other eleven it was 0.30 eV off, against 0.58 eV for predicting none, with barriers that were 0.16 eV too low on average, and nearly 0.4 eV on ZnS, ZnTe and CdTe. The difference between two contacts on one III–V crystal was worse than predicting none, and so was that between two nitrides or other such compounds on Si or Ge. On Ge, counting a later comparison, six of the seven contacts that were calculated under 0.35 eV measure 0.49 to 0.60. The ordered alloys, InAs, GaSb, AlSb, AlP, BP, BAs, BeTe, CdSe, the polar faces of CdS, compound contacts on any of these but Si and Ge, hole barriers, interface energies and the effect of changing the face are unchecked.", "properties": {"electron barrier": {"bar": "missed, with an error in a change of 0.42 eV, against a bar of 0.40 and 1.50 for predicting no change, once two partly finished cases are counted", "least_change_taken_as_resolved": "0.45 eV"}}, "failed": {"a barrier's change between two contacts on one III–V crystal": "an error in a change of 0.22 eV, against a bar of 0.40 and 0.17 for predicting no change", "a barrier's change between two nitrides or other such compounds on Si or Ge": "an error in a change of 0.36 eV, against a bar of 0.40 and 0.26 for predicting no change"}}, "notes": ["with one cell, the barrier is that of the arrangement found, and another search could give a different one", "arsenic's chemical potential is against its layers as r²SCAN relaxed them, which lie much further apart than in grey arsenic", "every interface is clean and at 0 K; the search lets the outer 3 to 4 Å of each crystal mix, which for a reactive metal can take up most or all of the contact, as that may be only 11 Å thick", "the search is short and can miss the lowest arrangement, and the barriers have no image lowering or band bending", "the k-mesh is shifted to leave out the zone's centre, so states at a band's very edge aren't sampled; a negative barrier means that the Fermi level lies in the band, and its size is rough", "VASP supplied the band edges' small steps from the k-mesh to the true extrema, and the spin–orbit shift"], "caution": "Some of these results are doubtful; see the notes after them.", "electron_barrier_eV": 1.69, "hole_barrier_eV": 0.07, "hse06_band_gap_eV": 1.76, "interface_energy_J_per_m2": 1.51, "interface_energy_with_no_reservoir_J_per_m2": 1.58, "values_are": "means over the cells", "cells_without_a_result": 0, "barrier_standard_error_eV": 0.14, "barrier_standard_error_is": "from the 0.14 eV by which such a contact's cells usually scatter", "chemical_potentials_against_the_elements_eV": {"B": -0.1, "As": -0.1, "Ti": -1.95, "N": -1.95}, "cells": [{"contact_face": "(100)", "contact_strains_percent": [1.1, 1.1], "area_angstrom2": 45.8, "formula": "As44B40N35Ti35", "electron_barrier_eV": 1.69, "hole_barrier_eV": 0.07, "interface_energy_J_per_m2": 1.51, "k_mesh": [4, 4, 1], "largest_force_eV_per_angstrom": 0.108, "relaxation_settled": true, "thickest_mixed_layer_angstrom": 0.0, "contact_atoms": 70, "contact_atoms_over_3.6_angstrom_from_the_semiconductors": 52, "structure_from_the_learned_potential": {"lattice_angstrom": [[6.769, 0.0, 0.0], [0.0, 6.769, 0.0], [3.386, -0.011, 42.137]], "species": ["N", "N", "N", "N", "N", "Ti", "Ti", "Ti", "Ti", "Ti", "Ti", "Ti", "Ti", "N", "N", "Ti", "Ti", "N", "N", "N", "As", "As", "As", "As", "B", "B", "B", "B", "As", "As", "As", "As", "B", "B", "B", "B", "As", "As", "As", "As", "B", "B", "B", "B", "As", "As", "As", "As", "B", "B", "B", "B", "As", "As", "As", "As", "B", "B", "B", "B", "As", "As", "As", "As", "B", "B", "B", "B", "As", "As", "As", "As", "B", "B", "B", "B", "As", "As", "As", "As", "B", "B", "B", "B", "As", "As", "As", "As", "B", "B", "B", "B", "As", "As", "As", "As", "B", "B", "B", "B", "As", "As", "As", "As", "N", "N", "N", "Ti", "Ti", "N", "N", "Ti", "Ti", "Ti", "Ti", "Ti", "Ti", "Ti", "Ti", "N", "N", "N", "N", "N", "N", "N", "N", "N", "N", "Ti", "Ti", "Ti", "Ti", "Ti", "N", "N", "N", "N", "N", "Ti", "Ti", "Ti", "Ti", "Ti", "N", "N", "N", "N", "N", "Ti", "Ti", "Ti", "Ti", "Ti"], "cartesian_positions_angstrom": [[3.385, 5.082, -16.242], [2.02, 1.01, -16.214], [4.749, 2.385, -16.215], [6.08, 6.443, -16.21], [0.69, 3.721, -16.21], [4.056, 0.378, -16.252], [2.709, 3.018, -16.253], [1.324, 5.763, -16.249], [5.444, 4.402, -16.248], [-0.001, 1.698, -16.228], [3.386, 5.082, -14.268], [6.024, 6.443, -14.156], [0.748, 3.721, -14.156], [4.018, 0.346, -14.172], [2.757, 3.053, -14.172], [2.007, 0.961, -14.138], [4.761, 2.433, -14.14], [5.419, 4.448, -14.14], [1.353, 5.719, -14.14], [0.004, 1.699, -14.137], [1.739, 0.538, -11.371], [5.035, 2.853, -11.368], [1.606, 3.055, -11.334], [5.169, 0.334, -11.337], [3.355, 3.289, -10.197], [3.416, 0.104, -10.198], [6.721, 3.278, -10.149], [0.049, 0.111, -10.149], [3.386, 5.082, -9.106], [6.77, 5.08, -9.083], [3.385, 1.696, -8.88], [6.77, 1.694, -8.845], [1.698, 5.069, -7.852], [5.072, 5.091, -7.852], [5.069, 1.698, -7.702], [1.7, 1.691, -7.702], [1.692, 6.739, -6.582], [5.078, 3.421, -6.583], [5.069, 6.749, -6.579], [1.702, 3.411, -6.58], [3.388, 3.408, -5.381], [3.381, 6.749, -5.38], [0.003, 3.407, -5.387], [-0.003, 6.749, -5.386], [3.385, 5.078, -4.176], [3.385, 1.694, -4.198], [0.001, 5.078, -4.179], [0.001, 1.694, -4.201], [5.077, 1.692, -2.992], [5.077, 5.077, -2.992], [1.692, 1.692, -2.992], [1.692, 5.077, -2.992], [5.077, 3.384, -1.795], [5.077, 6.769, -1.795], [1.692, 3.384, -1.795], [1.692, 6.769, -1.795], [0.0, 6.769, -0.598], [0.0, 3.384, -0.598], [3.384, 6.769, -0.598], [3.384, 3.384, -0.598], [0.0, 1.692, 0.598], [0.0, 5.077, 0.598], [3.384, 1.692, 0.598], [3.384, 5.077, 0.598], [1.692, 5.077, 1.795], [1.692, 1.692, 1.795], [5.077, 5.077, 1.795], [5.077, 1.692, 1.795], [1.692, 6.769, 2.992], [1.692, 3.384, 2.992], [5.077, 6.769, 2.992], [5.077, 3.384, 2.992], [3.383, 3.382, 4.197], [3.384, 6.768, 4.197], [-0.001, 3.383, 4.178], [-0.0, 6.768, 4.178], [3.384, 5.075, 5.398], [3.384, 1.691, 5.402], [-0.001, 5.076, 5.365], [-0.001, 1.691, 5.369], [5.098, 5.07, 6.576], [1.669, 5.079, 6.575], [5.097, 1.686, 6.582], [1.67, 1.693, 6.582], [1.666, 3.392, 7.774], [5.102, 6.757, 7.775], [5.111, 3.381, 7.778], [1.657, -0.001, 7.779], [3.385, 3.388, 8.895], [3.38, 6.758, 8.896], [6.756, 6.76, 9.051], [0.011, 3.386, 9.05], [3.381, 1.69, 10.039], [3.382, 5.073, 10.073], [6.767, 1.69, 10.279], [6.767, 5.074, 10.302], [4.963, 1.733, 11.344], [1.8, 1.642, 11.345], [4.972, 5.102, 11.392], [1.791, 5.042, 11.393], [4.743, 0.082, 12.533], [2.019, 3.293, 12.534], [4.541, 3.423, 12.567], [2.222, 6.722, 12.567], [3.38, 1.686, 15.339], [0.632, 0.335, 15.342], [6.128, 3.036, 15.344], [4.113, 3.692, 15.343], [2.644, 6.447, 15.344], [2.026, 4.44, 15.372], [4.733, 5.701, 15.373], [5.402, 0.938, 15.361], [1.356, 2.429, 15.364], [6.764, 5.068, 15.471], [3.379, 1.684, 17.431], [0.673, 0.359, 17.451], [6.082, 3.008, 17.452], [2.058, 4.395, 17.455], [4.699, 5.742, 17.456], [5.403, 0.994, 17.413], [1.357, 2.374, 17.413], [4.068, 3.704, 17.417], [2.692, 6.433, 17.417], [6.764, 5.068, 17.444], [2.029, 4.394, 19.573], [6.09, 3.038, 19.57], [3.382, 1.685, 19.566], [0.673, 0.332, 19.57], [4.734, 5.745, 19.574], [5.41, 1.009, 19.53], [2.702, 6.425, 19.534], [6.765, 5.07, 19.539], [4.058, 3.714, 19.534], [1.35, 2.361, 19.53], [6.768, 5.07, 21.67], [4.061, 3.715, 21.671], [1.354, 2.363, 21.668], [5.413, 1.008, 21.668], [2.706, 6.425, 21.671], [3.382, 1.686, 21.671], [0.674, 0.333, 21.67], [4.735, 5.746, 21.672], [2.029, 4.394, 21.672], [6.091, 3.039, 21.67], [4.738, 5.746, 23.77], [2.032, 4.395, 23.771], [6.094, 3.039, 23.767], [3.385, 1.686, 23.774], [0.676, 0.334, 23.767], [1.354, 2.364, 23.808], [5.412, 1.009, 23.808], [2.707, 6.426, 23.812], [6.768, 5.071, 23.804], [4.059, 3.717, 23.813]]}, "structure_relaxed_in_r2scan": {"lattice_angstrom": [[6.769, 0.0, 0.0], [0.0, 6.769, 0.0], [3.381, -0.013, 42.106]], "species": ["N", "N", "N", "N", "N", "Ti", "Ti", "Ti", "Ti", "Ti", "Ti", "Ti", "Ti", "N", "N", "Ti", "Ti", "N", "N", "N", "As", "As", "As", "As", "B", "B", "B", "B", "As", "As", "As", "As", "B", "B", "B", "B", "As", "As", "As", "As", "B", "B", "B", "B", "As", "As", "As", "As", "B", "B", "B", "B", "As", "As", "As", "As", "B", "B", "B", "B", "As", "As", "As", "As", "B", "B", "B", "B", "As", "As", "As", "As", "B", "B", "B", "B", "As", "As", "As", "As", "B", "B", "B", "B", "As", "As", "As", "As", "B", "B", "B", "B", "As", "As", "As", "As", "B", "B", "B", "B", "As", "As", "As", "As", "N", "N", "N", "Ti", "Ti", "N", "N", "Ti", "Ti", "Ti", "Ti", "Ti", "Ti", "Ti", "Ti", "N", "N", "N", "N", "N", "N", "N", "N", "N", "N", "Ti", "Ti", "Ti", "Ti", "Ti", "N", "N", "N", "N", "N", "Ti", "Ti", "Ti", "Ti", "Ti", "N", "N", "N", "N", "N", "Ti", "Ti", "Ti", "Ti", "Ti"], "cartesian_positions_angstrom": [[3.385, 5.082, -16.216], [2.021, 1.009, -16.205], [4.749, 2.386, -16.205], [6.079, 6.441, -16.195], [0.691, 3.722, -16.195], [4.067, 0.377, -16.229], [2.702, 3.018, -16.23], [1.32, 5.77, -16.223], [5.451, 4.394, -16.223], [0.0, 1.697, -16.187], [3.385, 5.082, -14.234], [5.997, 6.441, -14.107], [0.773, 3.722, -14.108], [4.012, 0.339, -14.168], [2.759, 3.056, -14.169], [2.021, 0.928, -14.102], [4.749, 2.467, -14.103], [5.413, 4.447, -14.14], [1.357, 5.716, -14.141], [0.001, 1.697, -14.135], [1.735, 0.498, -11.391], [5.035, 2.89, -11.391], [1.598, 3.064, -11.366], [5.172, 0.324, -11.366], [3.349, 3.292, -10.221], [3.421, 0.096, -10.222], [6.715, 3.285, -10.17], [0.054, 0.102, -10.17], [3.385, 5.078, -9.105], [6.769, 5.078, -9.08], [3.385, 1.693, -8.904], [6.769, 1.693, -8.87], [1.697, 5.064, -7.858], [5.072, 5.09, -7.858], [5.071, 1.696, -7.721], [1.698, 1.691, -7.721], [1.691, 6.738, -6.594], [5.078, 3.417, -6.594], [5.066, 6.749, -6.588], [1.703, 3.406, -6.588], [3.39, 3.405, -5.388], [3.379, 6.749, -5.388], [0.003, 3.404, -5.394], [-0.003, 6.75, -5.394], [3.384, 5.077, -4.179], [3.385, 1.692, -4.201], [0.0, 5.077, -4.183], [0.0, 1.692, -4.204], [5.077, 1.692, -2.992], [5.077, 5.077, -2.992], [1.692, 1.692, -2.992], [1.692, 5.077, -2.992], [5.077, 3.384, -1.795], [5.077, 6.769, -1.795], [1.692, 3.384, -1.795], [1.692, 6.769, -1.795], [0.0, 6.769, -0.598], [0.0, 3.384, -0.598], [3.384, 6.769, -0.598], [3.384, 3.384, -0.598], [0.0, 1.692, 0.598], [0.0, 5.077, 0.598], [3.384, 1.692, 0.598], [3.384, 5.077, 0.598], [1.692, 5.077, 1.795], [1.692, 1.692, 1.795], [5.077, 5.077, 1.795], [5.077, 1.692, 1.795], [1.692, 6.769, 2.992], [1.692, 3.384, 2.992], [5.077, 6.769, 2.992], [5.077, 3.384, 2.992], [3.384, 3.383, 4.2], [3.385, 6.769, 4.201], [-0.0, 3.383, 4.183], [0.0, 6.769, 4.183], [3.385, 5.076, 5.406], [3.385, 1.692, 5.41], [-0.0, 5.076, 5.374], [-0.0, 1.692, 5.379], [5.099, 5.07, 6.589], [1.669, 5.081, 6.588], [5.098, 1.688, 6.596], [1.67, 1.694, 6.595], [1.67, 3.394, 7.789], [5.098, 6.757, 7.789], [5.109, 3.381, 7.796], [1.659, 0.0, 7.796], [3.386, 3.389, 8.922], [3.382, 6.76, 8.922], [6.756, 6.762, 9.061], [0.013, 3.387, 9.061], [3.384, 1.69, 10.072], [3.384, 5.074, 10.107], [6.768, 1.69, 10.283], [6.768, 5.075, 10.308], [4.974, 1.743, 11.374], [1.793, 1.636, 11.373], [4.982, 5.11, 11.425], [1.786, 5.038, 11.424], [4.754, 0.091, 12.57], [2.013, 3.288, 12.57], [4.581, 3.424, 12.595], [2.187, 6.724, 12.595], [3.382, 1.686, 15.342], [0.632, 0.329, 15.348], [6.132, 3.042, 15.349], [4.151, 3.706, 15.308], [2.612, 6.435, 15.309], [2.023, 4.443, 15.376], [4.741, 5.697, 15.376], [5.407, 0.913, 15.314], [1.357, 2.458, 15.315], [6.766, 5.07, 15.442], [3.382, 1.685, 17.394], [0.684, 0.366, 17.431], [6.078, 3.004, 17.431], [2.061, 4.387, 17.437], [4.702, 5.752, 17.436], [5.406, 0.994, 17.402], [1.357, 2.376, 17.402], [4.07, 3.706, 17.412], [2.693, 6.434, 17.412], [6.766, 5.07, 17.424], [2.027, 4.393, 19.555], [6.089, 3.04, 19.553], [3.382, 1.685, 19.543], [0.674, 0.33, 19.553], [4.736, 5.746, 19.555], [5.411, 1.006, 19.538], [2.701, 6.428, 19.542], [6.766, 5.07, 19.543], [4.061, 3.711, 19.542], [1.352, 2.364, 19.538], [6.767, 5.07, 21.657], [4.056, 3.717, 21.659], [1.351, 2.36, 21.655], [5.414, 1.011, 21.655], [2.708, 6.423, 21.659], [3.382, 1.685, 21.657], [0.673, 0.332, 21.657], [4.735, 5.745, 21.657], [2.029, 4.394, 21.657], [6.091, 3.038, 21.657], [4.737, 5.746, 23.76], [2.027, 4.393, 23.761], [6.09, 3.04, 23.758], [3.382, 1.685, 23.771], [0.674, 0.331, 23.758], [1.356, 2.366, 23.772], [5.407, 1.005, 23.772], [2.702, 6.425, 23.776], [6.766, 5.07, 23.77], [4.061, 3.714, 23.776]]}}], "notes_on_the_results": {"notes": ["in cell 1 the two interfaces together are rich in the semiconductor's anions, as the search could choose among a face's endings and add atoms; a real contact with fewer to draw on could have another barrier", "at hole barriers under 0.23 eV the Fermi level is inside r²SCAN's own valence band, whose holes may hold the barrier up", "the search could add or remove atoms at the chemical potentials given, as if from a reservoir, and the interface energy includes what that gained; had the two crystals been their only source, with pure elements left over, the same cells would give 1.58 J/m², or less if those elements reacted in turn"]}, "run_times": ["structure search with the learned potential PET-MAD (154 atoms): 831 s on 16 vCPUs (AMD EPYC).", "r²SCAN relaxation in our DFT code (154 atoms): 204 s on 16 vCPUs (AMD EPYC).", "r²SCAN single point in our DFT code (154 atoms): 572 s on 16 vCPUs (AMD EPYC)."]}